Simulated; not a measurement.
{"formula": "Nb3Fe8Ni", "space_group": "R3m", "property": "magnetocrystalline anisotropy and orbital moments", "method": {"name": "r²SCAN with spin–orbit coupling, in the projected form, by second variation, summed by tetrahedra, without the spins' canting", "program": "dft", "known_error": "On 20 ferromagnetic metals in our tests, given their measured structures and orders, it had the measured easy direction for 16 and the anisotropy constant within a factor of two for 10, but another order can reverse its sign. r²SCAN has no unique form for spins that can tilt. On 60 random magnets with small cells, in the DFT code but with smearing, older PAW data and coarser k-meshes, the spin–orbit part in its multicollinear form, which we trust less, differed from the projected form's by a median of 21%, and had the other sign for 6."}, "notes": ["The anisotropy is for 0 K, and includes the dipolar energy. We haven't tested the orbital moments against measurements.", "An element's sites are numbered as they come in the structure.", "The remaining notes are on the crystal's structure and ground state.", "r²SCAN puts the magnetic metals Cr, Fe and Co too low in energy beside many of their compounds, so one that has been made can seem unstable, most of all where that element is among its competing phases.", "r²SCAN can give a metal moments that are too large, or that the real one lacks, and can choose the wrong order."], "caution": "Some of these results are doubtful; see the notes after them.", "values": {"anisotropy_constant_MJ_per_m3": -0.016, "anisotropy_energy_meV_per_magnetic_atom": -0.0018, "easy_plane_at_right_angles_to": "c", "direction_is_clear_of_the_k_point_error": false, "spin_magnetisation_T": 1.22, "orbital_moments_μB": {"spins along c": {"Nb1": -0.024, "Nb2": -0.003, "Nb3": -0.015, "Fe1": 0.046, "Fe2": 0.047, "Fe3": 0.052, "Fe4": 0.048, "Ni": 0.09}, "spins along a": {"Nb1": -0.031, "Nb2": -0.012, "Nb3": -0.017, "Fe1": 0.052, "Fe2": 0.047, "Fe3": 0.049, "Fe4": 0.053, "Ni": 0.096}}}, "structure": {"cell": {"a": 4.799, "c": 23.591}, "sites": [["Nb", "3a", 0, 0, 0], ["Nb", "3a", 0, 0, 0.1273], ["Nb", "3a", 0, 0, 0.509], ["Fe", "3a", 0, 0, 0.3156], ["Fe", "3a", 0, 0, 0.815], ["Fe", "9b", 0.1661, 0.8339, 0.3979], ["Fe", "9b", 0.1671, 0.8329, 0.8998], ["Ni", "3a", 0, 0, 0.6285]], "relaxed_in": "r²SCAN", "starting_structure": "a calculated one from the Alexandria database"}, "ground_state": {"method": "r²SCAN", "program": "dft", "energy_above_hull_meV_per_atom": 75, "magnetic_order": "ferrimagnetic"}, "notes_on_the_results": {"notes": ["Spin–orbit coupling is added to the collinear state by second variation. In r²SCAN the spin moments within atomic spheres are Nb1 −0.76, Nb2 −0.46, Nb3 −0.54, Fe1 2.33, Fe2 2.52, Fe3 2.37, Fe4 2.40, Ni 0.62 μB. The magnetic atoms are taken to be those of Fe1, Fe2, Fe3, Fe4 and Ni.", "The spins come out lying in the plane at right angles to c. Along c they cost 0.0018 meV per magnetic atom more, so K = −0.016 MJ/m³, to within about 0.061 from the k-points and how they are summed. K is too near its error, so which direction is easier isn't settled.", "In meV per magnetic atom, the energy along a less that along c is made of −0.0068 from spin–orbit coupling in second variation with smearing, +0.0050 from removing the smearing and +0.0000 from the dipolar fields between the atoms (without a sample's shape). Half the change in each element's spin–orbit energy is Nb +0.0178, Fe −0.0095, Ni −0.0132. That splits what two elements cause together equally between them, and would add up to the first part if second order were exact. The shares leave out what removing the smearing adds, so they are at best a rough guide to which element causes the anisotropy.", "Orbital moments are means over a site's atoms, projected on orthogonalised (Löwdin) atomic orbitals, in second variation, and positive where parallel to the atom's spin.", "The anisotropy field 2|K|/M would be 0.0332 T, but no field, magnetic hardness or energy product is given as a value, since K's sign isn't settled.", "The elements' parts nearly cancel, so second variation may be far off a self-consistent result.", "The dipolar part is summed over the spin density of the run without spin–orbit coupling. It leaves out each atom's field on itself, taking an atom to be all the points that lie nearest to it. With touching spheres as the atoms, it would be −0.0001 meV per magnetic atom, in place of +0.0000.", "In its projected form, r²SCAN sees the spin density only along the direction that is being tested, so a tilt of the spins away from that direction has no exchange field. Symmetry lets the spins cant when they lie along some of these directions. The projected form leaves out the energy of that canting, which can exceed the whole anisotropy, and reverse its sign.", "The finest k-mesh has 2,048 points. The directions' energies are summed on it by tetrahedra, which have no smearing but converge more slowly with the k-mesh. The density, the spin and orbital moments and the elements' shares have a Gaussian smearing of 0.1 eV. The PAW data and the cutoff, of 561 eV, are the defaults of the DFT code."]}, "run_times": {"this_property": ["r²SCAN single point (12 atoms, 256 k-points, spin-polarised): 63 s on 4 vCPUs (Intel Xeon).", "NumPy and SciPy, dipolar sum over the spin density: 8 s on 4 vCPUs (Intel Xeon).", "r²SCAN single point with force-theorem magnetic anisotropy, continued from the converged state (12 atoms, 256 k-points, 2,048-point k-mesh for the non-self-consistent bands, spin-polarised): 9.8 min on 4 vCPUs (Intel Xeon).", "Together these used 44 vCPU-minutes."]}}